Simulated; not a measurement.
{"material": "amorphous SiO₂/largely crystalline HfO₂ with an oxide layer of 50% Ca and 50% La, at 3.6×10¹⁴ cations/cm²", "family": "thinner and thicker dipole layers between amorphous silica and largely crystalline hafnia", "design": {"dopant": "Ca", "codopant": "La", "share": 50, "cations": 4}, "added_cations_1e14_per_cm2": {"Ca": 1.81, "La": 1.81}, "method": "Learned potentials made this structure. NEP89 quenched the two films, and PET-MAD relaxed them, and then, with every mass set to 25 u, melted the middle of the stack at 5000 K, held it at 3200 K for 4.5 ps, cooled it to 1400 K in 9 ps and then to 100 K, and relaxed it. r²SCAN at 500 eV (PAW, Γ point, dipole correction) then relaxed it for up to 12 steps, towards 0.12 eV/Å. Atoms tagged 0 stayed where the potentials put them, and those tagged 2 moved as one body. The undoped stacks' and crystalline oxides' values were calculated beforehand in the DFT code, with the same PAW files. A threshold shift is the vacuum step of a blank, which is the same stack with a layer of HfO₂, less this stack's. The blank's layer has as many cations as this one. What HSE06 adds to the blank is taken from a blank with eight. No cell was tested for whether bonds still join the silica to the hafnia.", "check_against_measurements": "At this dose the method failed its check. With La, Al and Y, mean shifts from the blank were 0.165 V off, where predicting no shift gives 0.166, though the three came out in the measured order. From the stack with no layer, which wasn't the check's zero, they were 0.05 V off. The measured values were interpolated or scaled from other doses, and the other elements and quantities are unchecked at this one. No measured shift was compared for Ca. Measured with La alone, in other stacks: −55 mV for each 10¹⁴/cm² (Suarez-Segovia et al., IEEE Electron Device Letters), and −0.35 V from a cap of unknown dose (Sato et al., VLSI Symposium 2008).", "limits": "There is no silicon channel, gate metal or fixed charge, and the layer was put at the interface by hand. The potentials have no explicit long-range electrostatics. PET-MAD's energies favour large dipoles more than r²SCAN's do, so it probably exaggerates differences between layers. The slab's free faces can set its gap. The melt's height is fixed by an assumed volume for each oxide, which the added thickness mostly repeats.", "note": "This is one small glass. Its step scatters from glass to glass by 0.6 to 1.2 V, depending on the layer, so only the mean of many is a prediction. A state's shares are as the DFT code divides it among the atoms, and another division would give other shares.", "zero_of_the_shifts": "The blank only adds HfO₂ to HfO₂, which should shift nothing, yet its vacuum step lies 0.21 ± 0.05 V from that of the stack with no layer, for an unknown cause. So the zero of these shifts is unsure by about that much, and those from the blank were mostly more negative than the measured ones.", "threshold_shift_of_all_cells_V": {"mean": -0.35, "standard_error": 0.078, "cells": 127, "mean_from_the_stack_with_no_layer": -0.136}, "r2SCAN": {"vacuum_step_hafnia_less_silica_eV": -1.355, "slab_gap_eV": 4.35, "highest_filled_state_shares": {"O": 0.94, "Si": 0.01, "Hf": 0.05, "Ca": 0.0, "La": 0.0}, "lowest_empty_state_shares": {"O": 0.4, "Si": 0.0, "Hf": 0.59, "Ca": 0.0, "La": 0.01}, "threshold_shift_V": 0.236, "largest_force_left_eV_per_angstrom": 0.072, "dopants": {"Ca": {"effective_coordination_number": 3.96, "oxygen_bond_angstrom": 2.28, "share_of_its_oxygens_on_Si": 0.83, "share_of_its_oxygens_on_Hf": 0.5}, "La": {"effective_coordination_number": 5.4, "oxygen_bond_angstrom": 2.4, "share_of_its_oxygens_on_Si": 0.27, "share_of_its_oxygens_on_Hf": 1.0}}, "Si_O_Si_bridges": 39, "oxygens_on_one_Si": 18, "O_O_bonds": 0}, "HSE06_on_that_structure": {"vacuum_step_hafnia_less_silica_eV": -1.456, "slab_gap_eV": 5.364}, "structure_from_the_learned_potentials": {"cell_angstrom": [10.5, 10.5, 28.0], "elements": "O O O O Si O O Si O O O Si O O Si O O Si O O O O O O O O O O Si O Si O Si O O Si O Si O O O O Si O Si O O Si O O Si Si Si O O Si O O O O O Si Si O Si Si O Si Si Si O O O O O O O O O O O Hf Hf O Hf Hf O O O O O O O O O O O O O Hf O Hf O Hf O O O Hf O O O O Hf O O O O O Hf O Hf O Hf Hf Hf Hf Hf Hf Hf Hf O O O Hf Hf O O Hf O O O Hf O Hf O Ca Ca La O La O O O", "tags": "101111010100111100110011010010011000100010010101010101110000000101001001112111112221212111222121222222121211122211112212112111112122122222221112111111111", "positions_angstrom": [[1.262, 2.077, 9.899], [8.316, 8.392, 5.596], [9.929, 1.612, 11.617], [6.862, 3.714, 14.63], [0.056, 2.768, 10.754], [3.954, 6.562, 11.7], [6.318, 6.711, 5.418], [0.875, 1.612, 15.534], [1.421, 1.264, 5.672], [6.395, 0.059, 10.568], [6.534, 1.057, 6.097], [5.37, 5.598, 6.109], [3.973, 9.553, 10.331], [4.501, 5.159, 9.672], [2.86, 7.129, 12.716], [0.656, 0.24, 14.777], [9.181, 1.003, 5.738], [1.27, 0.757, 8.969], [8.315, 10.152, 12.311], [2.75, 1.932, 12.622], [0.269, 9.429, 5.872], [5.67, 9.144, 5.904], [9.281, 5.978, 13.203], [3.03, 7.431, 9.197], [2.613, 5.385, 7.713], [3.845, 3.915, 11.827], [7.86, 4.992, 8.274], [8.038, 2.604, 7.454], [4.685, 5.212, 11.275], [3.978, 0.631, 5.872], [2.709, 4.539, 6.328], [9.376, 5.839, 10.498], [2.619, 8.684, 10.187], [3.137, 3.019, 6.626], [5.168, 0.045, 8.17], [8.206, 8.943, 8.497], [1.436, 9.795, 9.75], [0.126, 0.5, 6.255], [1.202, 4.577, 5.736], [2.591, 0.856, 8.042], [8.39, 3.938, 12.194], [9.595, 8.329, 7.918], [6.825, 8.054, 6.179], [6.124, 5.23, 11.926], [2.78, 1.459, 6.541], [4.398, 1.639, 10.387], [8.992, 4.563, 5.934], [9.57, 5.019, 11.944], [10.44, 6.802, 5.944], [6.303, 8.458, 12.287], [10.389, 5.257, 6.417], [8.625, 3.728, 17.801], [3.793, 6.082, 8.553], [3.649, 7.949, 13.893], [9.472, 3.421, 9.717], [7.279, 9.371, 11.391], [3.939, 5.173, 5.441], [8.042, 10.459, 7.931], [7.034, 8.044, 7.808], [0.086, 0.824, 7.868], [4.993, 6.322, 7.51], [9.786, 8.22, 6.303], [7.77, 4.099, 6.924], [8.088, 8.733, 10.089], [9.235, 4.966, 9.143], [4.962, 0.211, 9.794], [6.305, 4.276, 6.266], [5.329, 0.082, 6.547], [4.16, 2.249, 11.905], [7.97, 1.132, 6.819], [10.423, 5.112, 8.051], [2.056, 8.177, 11.68], [2.142, 1.809, 16.589], [1.489, 7.194, 17.822], [5.693, 7.042, 22.528], [6.898, 10.337, 17.919], [4.754, 3.486, 18.832], [4.55, 5.248, 16.857], [4.586, 0.107, 18.925], [10.237, 1.696, 16.794], [8.456, 1.791, 20.766], [1.736, 8.788, 22.154], [4.322, 0.039, 21.055], [1.725, 10.218, 18.357], [9.569, 3.541, 21.055], [5.632, 5.518, 18.47], [5.734, 5.286, 20.572], [9.758, 6.915, 18.891], [4.373, 7.119, 18.928], [6.795, 7.277, 18.152], [8.135, 7.037, 22.58], [2.883, 0.038, 22.579], [3.207, 5.289, 20.767], [9.741, 0.173, 18.913], [0.442, 7.041, 22.526], [5.07, 2.068, 16.644], [5.693, 3.538, 22.53], [0.485, 8.787, 20.569], [2.884, 3.538, 22.582], [1.735, 5.288, 22.154], [8.134, 0.038, 22.579], [6.988, 8.788, 22.156], [3.561, 3.558, 14.889], [1.736, 1.786, 22.155], [1.923, 4.95, 16.66], [0.484, 5.289, 20.568], [9.479, 8.985, 16.895], [0.353, 8.765, 18.444], [1.886, 3.417, 18.613], [3.206, 1.79, 20.766], [8.458, 8.788, 20.765], [8.455, 5.29, 20.764], [5.584, 8.538, 14.211], [7.739, 0.998, 15.333], [9.748, 3.549, 18.98], [5.49, 10.425, 14.406], [8.134, 3.54, 22.582], [5.734, 1.78, 20.572], [2.221, 3.747, 13.525], [0.483, 1.78, 20.57], [3.358, 3.494, 16.954], [7.406, 4.777, 17.931], [6.986, 1.787, 22.156], [5.46, 8.805, 18.255], [6.006, 1.84, 14.839], [0.708, 5.168, 18.275], [0.967, 1.523, 18.48], [7.301, 5.225, 13.518], [4.321, 3.54, 21.059], [5.847, 1.624, 18.434], [2.884, 7.038, 22.58], [5.734, 8.786, 20.572], [7.818, 2.292, 17.774], [9.572, 0.04, 21.053], [6.986, 5.288, 22.157], [3.206, 8.789, 20.765], [0.443, 3.54, 22.524], [4.321, 7.04, 21.056], [5.694, 0.04, 22.528], [0.442, 0.039, 22.526], [5.526, 2.071, 12.755], [8.618, 0.366, 16.974], [4.937, 8.437, 16.364], [9.572, 7.039, 21.053], [2.114, 5.907, 13.471], [7.692, 1.823, 11.764], [0.045, 10.325, 12.728], [3.056, 6.914, 16.173], [6.88, 6.916, 14.692], [8.42, 6.84, 16.7], [9.651, 4.69, 16.893], [0.789, 2.908, 14.556], [0.495, 4.092, 11.728]]}, "structure_after_r2SCAN": {"cell_angstrom": [10.5, 10.5, 28.0], "elements": "O O O O Si O O Si O O O Si O O Si O O Si O O O O O O O O O O Si O Si O Si O O Si O Si O O O O Si O Si O O Si O O Si Si Si O O Si O O O O O Si Si O Si Si O Si Si Si O O O O O O O O O O O Hf Hf O Hf Hf O O O O O O O O O O O O O Hf O Hf O Hf O O O Hf O O O O Hf O O O O O Hf O Hf O Hf Hf Hf Hf Hf Hf Hf Hf O O O Hf Hf O O Hf O O O Hf O Hf O Ca Ca La O La O O O", "tags": "101111010100111100110011010010011000100010010101010101110000000101001001112111112221212111222121222222121211122211112212112111112122122222221112111111111", "positions_angstrom": [[1.218, 2.065, 9.9], [8.316, 8.392, 5.596], [9.89, 1.551, 11.602], [6.676, 3.682, 14.476], [-0.026, 2.724, 10.73], [3.914, 6.55, 11.626], [6.318, 6.711, 5.418], [0.71, 1.53, 15.224], [1.421, 1.264, 5.672], [6.366, 0.064, 10.579], [6.534, 1.057, 6.097], [5.37, 5.598, 6.109], [3.94, 9.566, 10.323], [4.498, 5.121, 9.615], [2.754, 7.084, 12.579], [0.554, 0.165, 14.446], [9.181, 1.003, 5.738], [1.27, 0.757, 8.969], [8.33, 10.005, 12.347], [2.65, 1.91, 12.396], [0.269, 9.429, 5.872], [5.67, 9.144, 5.904], [9.225, 5.975, 13.195], [3.036, 7.443, 9.152], [2.613, 5.385, 7.713], [3.764, 3.922, 11.713], [7.86, 4.992, 8.274], [8.038, 2.604, 7.454], [4.648, 5.199, 11.204], [3.978, 0.631, 5.872], [2.709, 4.539, 6.328], [9.364, 5.838, 10.503], [2.606, 8.689, 10.122], [3.137, 3.019, 6.626], [5.168, 0.045, 8.17], [8.206, 8.943, 8.497], [1.406, 9.793, 9.737], [0.126, 0.5, 6.255], [1.202, 4.577, 5.736], [2.591, 0.856, 8.042], [8.369, 3.917, 12.186], [9.595, 8.329, 7.918], [6.825, 8.054, 6.179], [6.093, 5.223, 11.818], [2.78, 1.459, 6.541], [4.332, 1.651, 10.218], [8.992, 4.563, 5.934], [9.538, 5.011, 11.942], [10.44, 6.802, 5.944], [6.208, 8.466, 12.184], [10.389, 5.257, 6.417], [8.346, 3.722, 17.427], [3.793, 6.082, 8.553], [3.463, 7.969, 13.74], [9.458, 3.424, 9.686], [7.249, 9.38, 11.358], [3.939, 5.173, 5.441], [8.042, 10.459, 7.931], [7.034, 8.044, 7.808], [0.086, 0.824, 7.868], [4.993, 6.322, 7.51], [9.786, 8.22, 6.303], [7.77, 4.099, 6.924], [8.095, 8.746, 10.082], [9.235, 4.966, 9.143], [4.965, 0.21, 9.776], [6.305, 4.276, 6.266], [5.329, 0.082, 6.547], [4.066, 2.257, 11.706], [7.97, 1.132, 6.819], [10.423, 5.112, 8.051], [1.955, 8.13, 11.558], [1.912, 1.76, 16.338], [1.135, 7.164, 17.477], [5.359, 7.039, 22.179], [6.641, 10.335, 17.568], [4.446, 3.497, 18.533], [4.31, 5.2, 16.531], [4.322, 0.088, 18.601], [9.998, 1.628, 16.406], [8.122, 1.788, 20.416], [1.402, 8.784, 21.805], [3.988, 0.036, 20.706], [1.416, 10.204, 18.066], [9.236, 3.538, 20.706], [5.372, 5.52, 18.145], [5.4, 5.282, 20.223], [9.433, 6.946, 18.562], [4.061, 7.112, 18.553], [6.539, 7.257, 17.906], [7.801, 7.034, 22.231], [2.55, 0.035, 22.23], [2.873, 5.286, 20.418], [9.425, 0.179, 18.55], [0.109, 7.037, 22.177], [4.738, 2.013, 16.47], [5.359, 3.535, 22.181], [0.152, 8.784, 20.22], [2.55, 3.535, 22.233], [1.401, 5.285, 21.805], [7.801, 0.035, 22.229], [6.654, 8.784, 21.806], [3.516, 3.354, 14.647], [1.402, 1.783, 21.805], [1.693, 4.906, 16.337], [0.15, 5.286, 20.219], [9.19, 9.015, 16.52], [0.027, 8.774, 18.104], [1.584, 3.415, 18.319], [2.873, 1.787, 20.417], [8.124, 8.785, 20.416], [8.121, 5.286, 20.415], [5.379, 8.575, 14.038], [7.446, 1.078, 14.92], [9.449, 3.534, 18.619], [5.193, 10.462, 14.243], [7.8, 3.537, 22.233], [5.4, 1.777, 20.223], [2.119, 3.688, 13.328], [0.149, 1.776, 20.221], [3.116, 3.458, 16.741], [7.134, 4.758, 17.612], [6.652, 1.784, 21.807], [5.232, 8.8, 17.976], [5.555, 1.923, 14.627], [0.43, 5.142, 17.924], [0.657, 1.505, 18.16], [7.207, 5.203, 13.42], [3.987, 3.537, 20.709], [5.615, 1.582, 18.159], [2.55, 7.035, 22.231], [5.401, 8.783, 20.223], [7.558, 2.28, 17.396], [9.238, 0.036, 20.704], [6.653, 5.285, 21.807], [2.873, 8.785, 20.416], [0.11, 3.537, 22.175], [3.988, 7.037, 20.706], [5.36, 0.036, 22.179], [0.109, 0.036, 22.177], [5.404, 2.078, 12.58], [8.324, 0.393, 16.561], [4.748, 8.413, 16.096], [9.238, 7.036, 20.704], [2.024, 5.854, 13.321], [7.885, 1.729, 12.579], [0.09, 10.098, 12.389], [2.838, 6.913, 15.963], [6.684, 6.899, 14.509], [8.181, 6.858, 16.414], [9.38, 4.672, 16.522], [0.647, 2.849, 14.287], [0.444, 4.059, 11.698]]}, "run_times": ["melt and quench of 2 cells with the learned potential PET-MAD, 64 runs (153 atoms): 2,078 to 5,791 s each on 4 vCPUs (AMD EPYC, Intel Xeon).", "r²SCAN relaxation, 127 runs (153 atoms): 92 to 796 s each on 16 vCPUs (AMD EPYC, Intel Xeon).", "HSE06 single point, 4 runs (153 atoms): 467 to 1,190 s each on 16 vCPUs (AMD EPYC, Intel Xeon)."]}